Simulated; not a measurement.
{"formula": "GaAl4P5", "space_group": "Imm2", "property": "point defect", "of": {"defect": "Si on Al's site", "site": ["Al", "4d", 0, 0.4002, 0]}, "method": {"name": "DD-RSH-CAM supercell at one k-point, with the atoms held where r²SCAN left them after a search in PBEsol, and corrected for its size", "program": "VASP 6.6.1, with our DFT code for the band gap and the permittivities, and pydefect 0.10.1 for the correction", "known_error": "Seventeen donors' levels were 0.19 eV from measured ones on average, but the six deeper than 0.1 eV were 0.4 off and the worst 1.7."}, "notes": ["Only the nearest neighbours are listed, so longer bonds may be left out.", "A shallow level's depth isn't the hybrid's own, since the model takes its mass and permittivity from the study in r²SCAN.", "The remaining notes are on the crystal's structure and ground state.", "The gap in r²SCAN is typically 20 to 30% too narrow, by our tests."], "caution": "Some of these results are doubtful; see the notes after them.", "structure": {"cell": {"a": 3.873, "b": 19.354, "c": 5.471}, "sites": [["Ga", "2a", 0, 0, 0], ["Al", "4d", 0, 0.1998, 0.0002], ["Al", "4d", 0, 0.4002, 0], ["P", "2b", 0, 0.5, 0.7497], ["P", "4d", 0, 0.0999, 0.7497], ["P", "4d", 0, 0.3, 0.7502]], "relaxed_in": "r²SCAN", "starting_structure": "a guess, made by putting other elements into another crystal's structure, and relaxing or resizing it with learned potentials"}, "values": {"host_band_gap_eV": 2.45, "stable_charges": [1, 0], "transition_levels": [{"charges": "+1/0", "above_valence_band_eV": 2.4, "below_conduction_band_eV": 0.05, "kind": "shallow donor"}]}, "ground_state": {"method": "r²SCAN", "program": "our DFT code", "energy_above_hull_meV_per_atom": 2, "magnetic_order": "none"}, "notes_on_the_results": {"notes": ["Charges from +1 to −1 were calculated, in a supercell of 50 atoms whose images lie 9.5 Å apart. There, at one mean-value k-point, away from Γ, VASP relaxed eight defect structures with PBEsol, and then, with r²SCAN, the best at each charge that the defect held. A relaxation stops, often at its first step in the second functional, once it is predicted to gain under 4 meV more in the first or 8 meV in the second, and that gain is counted. One that runs out of steps may have up to 50 meV left. The size correction (after Kumagai and Oba) uses a static permittivity of 9.9. Of two sites it is on the one that is lowest at a charge of +1, by 0.03 eV in PBEsol. Its other charges were started only there, and on another site its levels may differ.", "VASP then ran DD-RSH-CAM on two of the defect's structures and on the perfect cell, with the atoms held. Those are the states that were stable in r²SCAN or might become so, and the hybrid hasn't tested any other charge. The valence-band top is the perfect cell's highest level, moved by r²SCAN's step from its k-point to the true top, and the gap of 2.4 eV is DD-RSH-CAM's by our DFT code. DD-RSH-CAM's share of exact exchange falls from 100% at short range to 13% at long range, which is the inverse of the crystal's electronic permittivity, and is half way between at 0.4 Å.", "As the Fermi level rises through the gap, the defect's charge goes from +1 to 0. (+1/0) is shallow: no deeper state of its electron was found, and a hydrogen-like model with a calculated band mass of 0.34 free-electron masses binds it by roughly 0.048 eV. No negative state was found to be stable in the gap.", "Counting from the valence-band top, the study from r²SCAN's energies, in HSE06's gap of 2.3 eV, has (+1/0) shallow, about 0.048 eV from the conduction-band bottom by a hydrogen-like model.", "At a charge of +1, it has 4 P at 2.29 Å, where Al had 4 P at 2.37 Å."]}, "run_times": {"this_property": ["Our DFT code, r²SCAN DFPT permittivity and Born charges with their ground state (10 atoms, 80 k-points, further k-points of its own for the field's response): 26 s on 16 vCPUs (AMD EPYC).", "Our DFT code, RPA@r²SCAN dielectric matrix at one q-point with its ground state (10 atoms, 9 k-points, 855 empty bands, 150 eV screening cutoff): 35 s on 16 vCPUs (AMD EPYC).", "Our DFT code, DD-RSH-CAM single point (10 atoms, 64 k-points): 46 s on 16 vCPUs (AMD EPYC).", "Our DFT code, DD-RSH-CAM's screened stand-in single point with band energies (10 atoms, 64 k-points, bands at 2 k-points): 63 s on 16 vCPUs (AMD EPYC).", "Our DFT code, r²SCAN single point (10 atoms, 48 k-points): 7 s on 4 vCPUs (AMD EPYC).", "Our DFT code, HSE06 single point with band energies (10 atoms, 64 k-points, bands at 2 k-points): 63 s on 16 vCPUs (AMD EPYC).", "Our DFT code, r²SCAN single point with band energies (10 atoms, 144 k-points, bands at 4 k-points): 11 s on 4 vCPUs (AMD EPYC).", "Our DFT code, r²SCAN DFPT Γ-point phonons, permittivity and Born charges with their ground state (10 atoms, 80 k-points, further k-points of its own for the field's response): 35 s on 16 vCPUs (AMD EPYC).", "pydefect, finite-size charge corrections, 9 runs: 2 s each on 4 vCPUs, summing to 18 s.", "Its runs, timed or not, include those on the perfect crystal, and the semilocal search for the defect's structures."]}}